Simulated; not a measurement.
{"formula": "Cs2HfCl4F2", "space_group": "C2/m", "property": "electric field gradients and quadrupole couplings", "method": {"name": "r²SCAN+rVV10", "program": "dft", "known_error": "In our tests on 74 crystals, 83 quadrupole couplings of various elements lay typically 10% from the measured ones, and within 25% four times in five, though small ones can be far off."}, "notes": ["The gradients are for atoms at rest. Vzz is the tensor's principal value of largest size. A coupling is the size of eQVzz/h, for the isotope's tabulated quadrupole moment Q (Stone, IAEA, INDC(NDS)-0833, 2021). A site's number counts its element's sites in the structure's order.", "Spin–orbit coupling is left out, which can move the gradients at and beside Hf. In our tests it moved some heavy elements' by next to nothing, and Bi's in Bi₂Se₃ by over half.", "The remaining notes are on the crystal's structure and ground state.", "The gap of a halide in r²SCAN+rVV10 is typically 25 to 35% too narrow, by our tests."], "values": {"sites": {"Cs": {"Vzz_1e21_V_per_m2": -0.51, "asymmetry": 0.34, "isotope": "133Cs", "quadrupole_coupling_size_MHz": 0.042, "highest_NQR_line_MHz": 0.009}, "Hf": {"Vzz_1e21_V_per_m2": -37.0, "asymmetry": 0.04, "isotope": "177Hf", "quadrupole_coupling_size_MHz": 3019, "highest_NQR_line_MHz": 647}, "Cl1": {"Vzz_1e21_V_per_m2": 5.34, "asymmetry": 0.1, "Vzz_axis": "along b (towards a neighbouring Hf)", "isotope": "35Cl", "quadrupole_coupling_size_MHz": 10.6, "highest_NQR_line_MHz": 5.29}, "Cl2": {"Vzz_1e21_V_per_m2": 5.4, "asymmetry": 0.2, "Vzz_axis": "towards a neighbouring Hf", "isotope": "35Cl", "quadrupole_coupling_size_MHz": 10.7, "highest_NQR_line_MHz": 5.36}, "F": {"Vzz_1e21_V_per_m2": 1.51, "asymmetry": 0.29}}}, "structure": {"cell": {"a": 9.927, "b": 10.224, "c": 7.145, "beta": 134.58}, "sites": [["Cs", "4g", 0, 0.2167, 0], ["Hf", "2c", 0, 0, 0.5], ["Cl", "4h", 0, 0.2419, 0.5], ["Cl", "4i", 0.2854, 0, 0.9773], ["F", "4i", 0.1519, 0, 0.4164]], "relaxed_in": "r²SCAN+rVV10", "starting_structure": "a calculated one, made by putting other elements into a structure from the Materials Project or the Crystallography Open Database and relaxing it with the learned potential PET-OMat"}, "ground_state": {"method": "r²SCAN+rVV10", "program": "dft", "energy_above_hull_meV_per_atom": 36, "magnetic_order": "none"}, "notes_on_the_results": {"notes": ["By Löwdin's projections, Cl1's p orbital along the axis of Vzz holds 1.75 electrons, and the two across it 1.82 each on average; Cl2's p orbital along the axis of Vzz holds 1.75 electrons, and the two across it 1.83 each on average. These counts move charge from anions to cations, so they compare only between sites with like neighbours, and to about 0.03 electron. In our tests an imbalance of under 0.2 electron followed the gradient poorly."]}, "run_times": {"this_property": ["r²SCAN+rVV10 single point with electric field gradients (9 atoms, 144 k-points): 28 s on 4 vCPUs (Intel Xeon).", "r²SCAN+rVV10 single point (9 atoms, 144 k-points): 32 s on 4 vCPUs (Intel Xeon).", "Together these used 4.0 vCPU-minutes."]}}